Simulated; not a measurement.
{"series": "XPS shifts: oxygen vacancies in amorphous In–Ga–Zn oxides with In:Ga = 5:1", "what_changes": "Zn's share of the cations, and the rate of cooling where the members' names differ in it", "about": "These values are gathered from the members' own records, and the series may have further members that aren't given here. A pair of members is compared in the methods that have both. The methods disagree on it if two put it in opposite orders, each by more than any stated margin, and it's otherwise too close to tell if one is within that margin. Signs are counted likewise. A percentage is null where the mean size is within the margin. Agreement between methods doesn't show that they're right.", "quantities": [{"quantity": "the mean over a film of the Ga 2p shift of a metal with a share of the trapped electrons at charge 0, with the hole, in eV", "methods_and_checks": ["Plane-wave PAW DFT in VASP 6.6.1, with the potentials In_d, Ga_d_GW, Zn, O and H, at 450 eV, in a periodic amorphous cell of about 72 metal atoms, made self-consistent at the one k-point (¼, ¼, ¼). Each run begins with a rough one in PBEsol, which in a charged cell gives a BRMIX warning, as it starts from neutral atoms. Every run is a single point at a structure that r²SCAN relaxed in our DFT code, in a cell that a learned potential had quenched. A defect's structure is a minimum from a search about one site. It needn't be the lowest there, nor its charge the stable one. The cell has one defect for about 100 O, and a uniform background cancels any charge. Its O are matched to the perfect film's by the least movement, which also names any vacant site, and a distance from the defect is from the nearest of that site and its H. r²SCAN and LAK are meta-GGAs, and HSE06 is a screened hybrid. A shift is a core electron's binding energy, as XPS sees it, less its element's mean in the perfect cell. An initial-state shift has no hole, and is that of the depth of r²SCAN's 1s level, for the metals too. A shift with the hole comes from the cost in total energy of taking an electron from one atom's O 1s, In 3d, Ga 2p or Zn 2p shell and out of the cell, while the valence electrons relax, without spin, and the atoms and the other core electrons are held. That cost less the 1s level's depth is set against its mean over eight O, or two atoms of that metal, drawn at random from the perfect cell, and the difference is added to the initial-state shift. A defect's cell is aligned with the perfect one on the levels of the half of the atoms that lie furthest from the defect. The atoms described are any hydroxyl's O, the nearest metal to any H on metal and, where electrons are trapped, the nearby metal or pair of metals whose spheres gain most s electrons in r²SCAN. Beside an H, those must also match the metals that hold the electrons in our DFT code. If that leaves no O or no metal, the most changed one is added, which is that within 4 Å whose 1s level the defect moves most, up or down. In, Ga and Zn count as bonded to O within 2.65, 2.35 and 2.5 Å, and to H within 2.45, 2.2 and 2.25, and H to O within 1.3. An initial-state shift can have the wrong sign beside a defect: in our first 450 or so defects, r²SCAN's hole added 0.4 to 1.0 eV at a hydroxyl, and took 0.3 to 1.0 eV from a metal with trapped electrons, 0.2 ± 0.1 from a hydride's metal and 0.1 ± 0.2 from an O beside a vacancy. Beside a charged defect that was alone, with no free carriers, the shifts would be roughly 0.2 eV higher for each positive charge and lower for each negative one, which can be 100% of them, and that isn't added. The few drawn atoms leave the zero of the shifts with a hole unsure by about 0.04 eV, or 8% of a shift of 0.5 eV. In five defects' cells, a cutoff of 600 eV or four k-points moved r²SCAN's shifts by at most 0.01 eV, or 2% of their mean size. Between gases, such shifts were within about 5% of those of PySCF with all electrons, though each metal had only two or three gases. No larger cell was tried, and no second code has repeated a film. Against hydroxyls' measured O 1s shifts in eight crystalline hydroxides and oxyhydroxides, r²SCAN's were 14% (0.16 eV) off on average, mostly too small, which passes our bar of 25%. LAK's and HSE06's were 12% off. In amorphous InGaZnO₄, ZnGa₂O₄ and ZnAl₂O₄, seven separations of O 1s from a metal's line, less the same in that metal's own oxide, were 92% (0.23 eV) off in r²SCAN, which misses that bar, though the sources themselves scatter by 0.1 to 0.3 eV. The shifts of metal–metal bonds in GaSe and InSe had the right sign and were 33% too small, but are too few for a test. No shift at a vacancy or a hydride was checked. Sites with no such form, which can be most of them, give no value. Two sites that lead to one form count once, and a quantity is over those that have it in all its methods. The methods share their atoms, so they can agree on a difference that is only the sample's scatter."], "members": [{"member": "In:Ga:Zn = 5:1:3, cooled at 10 K/ps", "note": "Over 5 values, with a standard error of about 0.16.", "r²SCAN": -0.35, "LAK": -0.35, "HSE06": -0.38}, {"member": "In:Ga:Zn = 5:1:6, cooled at 10 K/ps", "note": "Over 7 values, with a standard error of about 0.11. In 1, the form is shallow in r²SCAN, and may ionise in a larger cell. In 1, the form leaves a lasting rearrangement of the film.", "HSE06": -0.47}]}, {"quantity": "the mean over a film of the In 3d shift of a metal with a share of the trapped electrons at charge 0, with the hole, in eV", "methods_and_checks": ["Plane-wave PAW DFT in VASP 6.6.1, with the potentials In_d, Ga_d_GW, Zn, O and H, at 450 eV, in a periodic amorphous cell of about 72 metal atoms, made self-consistent at the one k-point (¼, ¼, ¼). Each run begins with a rough one in PBEsol, which in a charged cell gives a BRMIX warning, as it starts from neutral atoms. Every run is a single point at a structure that r²SCAN relaxed in our DFT code, in a cell that a learned potential had quenched. A defect's structure is a minimum from a search about one site. It needn't be the lowest there, nor its charge the stable one. The cell has one defect for about 100 O, and a uniform background cancels any charge. Its O are matched to the perfect film's by the least movement, which also names any vacant site, and a distance from the defect is from the nearest of that site and its H. r²SCAN and LAK are meta-GGAs, and HSE06 is a screened hybrid. A shift is a core electron's binding energy, as XPS sees it, less its element's mean in the perfect cell. An initial-state shift has no hole, and is that of the depth of r²SCAN's 1s level, for the metals too. A shift with the hole comes from the cost in total energy of taking an electron from one atom's O 1s, In 3d, Ga 2p or Zn 2p shell and out of the cell, while the valence electrons relax, without spin, and the atoms and the other core electrons are held. That cost less the 1s level's depth is set against its mean over eight O, or two atoms of that metal, drawn at random from the perfect cell, and the difference is added to the initial-state shift. A defect's cell is aligned with the perfect one on the levels of the half of the atoms that lie furthest from the defect. The atoms described are any hydroxyl's O, the nearest metal to any H on metal and, where electrons are trapped, the nearby metal or pair of metals whose spheres gain most s electrons in r²SCAN. Beside an H, those must also match the metals that hold the electrons in our DFT code. If that leaves no O or no metal, the most changed one is added, which is that within 4 Å whose 1s level the defect moves most, up or down. In, Ga and Zn count as bonded to O within 2.65, 2.35 and 2.5 Å, and to H within 2.45, 2.2 and 2.25, and H to O within 1.3. An initial-state shift can have the wrong sign beside a defect: in our first 450 or so defects, r²SCAN's hole added 0.4 to 1.0 eV at a hydroxyl, and took 0.3 to 1.0 eV from a metal with trapped electrons, 0.2 ± 0.1 from a hydride's metal and 0.1 ± 0.2 from an O beside a vacancy. Beside a charged defect that was alone, with no free carriers, the shifts would be roughly 0.2 eV higher for each positive charge and lower for each negative one, which can be 100% of them, and that isn't added. The few drawn atoms leave the zero of the shifts with a hole unsure by about 0.04 eV, or 8% of a shift of 0.5 eV. In five defects' cells, a cutoff of 600 eV or four k-points moved r²SCAN's shifts by at most 0.01 eV, or 2% of their mean size. Between gases, such shifts were within about 5% of those of PySCF with all electrons, though each metal had only two or three gases. No larger cell was tried, and no second code has repeated a film. Against hydroxyls' measured O 1s shifts in eight crystalline hydroxides and oxyhydroxides, r²SCAN's were 14% (0.16 eV) off on average, mostly too small, which passes our bar of 25%. LAK's and HSE06's were 12% off. In amorphous InGaZnO₄, ZnGa₂O₄ and ZnAl₂O₄, seven separations of O 1s from a metal's line, less the same in that metal's own oxide, were 92% (0.23 eV) off in r²SCAN, which misses that bar, though the sources themselves scatter by 0.1 to 0.3 eV. The shifts of metal–metal bonds in GaSe and InSe had the right sign and were 33% too small, but are too few for a test. No shift at a vacancy or a hydride was checked. Sites with no such form, which can be most of them, give no value. Two sites that lead to one form count once, and a quantity is over those that have it in all its methods. The methods share their atoms, so they can agree on a difference that is only the sample's scatter."], "members": [{"member": "In:Ga:Zn = 5:1:3, cooled at 10 K/ps", "note": "Over 22 values, with a standard error of about 0.05. In 7, the form is shallow in r²SCAN, and may ionise in a larger cell. In 2, the form relaxes to another structure in HSE06.", "r²SCAN": -0.26, "LAK": -0.27, "HSE06": -0.31}, {"member": "In:Ga:Zn = 5:1:6, cooled at 10 K/ps", "note": "Over 25 values, with a standard error of about 0.05. In 3, the form is shallow in r²SCAN, and may ionise in a larger cell. In 5, the form leaves a lasting rearrangement of the film.", "r²SCAN": -0.31, "LAK": -0.34, "HSE06": -0.36}], "agreement": {"margin": 0.08, "all methods": {"on_each_member's_sign": {"agree": 2, "disagree": 0}, "on_each_pair's_order": {"agree": 0, "disagree": 0, "too_close_to_tell": 1}}, "LAK against r²SCAN": {"on_each_member's_sign": {"agree": 2, "disagree": 0}, "on_each_pair's_order": {"agree": 0, "disagree": 0, "too_close_to_tell": 1}, "mean_difference": -0.02, "mean_absolute_difference_as_percent_of_the_mean_size": 7.0, "mean_absolute_difference_in_changes_between_members_as_percent_of_their_mean_size": null}, "HSE06 against r²SCAN": {"on_each_member's_sign": {"agree": 2, "disagree": 0}, "on_each_pair's_order": {"agree": 0, "disagree": 0, "too_close_to_tell": 1}, "mean_difference": -0.05, "mean_absolute_difference_as_percent_of_the_mean_size": 17.5, "mean_absolute_difference_in_changes_between_members_as_percent_of_their_mean_size": null}}}, {"quantity": "the mean over a film of the In 3d shift of the most changed metal within 4 Å at charge +2, with the hole, in eV", "methods_and_checks": ["Plane-wave PAW DFT in VASP 6.6.1, with the potentials In_d, Ga_d_GW, Zn, O and H, at 450 eV, in a periodic amorphous cell of about 72 metal atoms, made self-consistent at the one k-point (¼, ¼, ¼). Each run begins with a rough one in PBEsol, which in a charged cell gives a BRMIX warning, as it starts from neutral atoms. Every run is a single point at a structure that r²SCAN relaxed in our DFT code, in a cell that a learned potential had quenched. A defect's structure is a minimum from a search about one site. It needn't be the lowest there, nor its charge the stable one. The cell has one defect for about 100 O, and a uniform background cancels any charge. Its O are matched to the perfect film's by the least movement, which also names any vacant site, and a distance from the defect is from the nearest of that site and its H. r²SCAN and LAK are meta-GGAs, and HSE06 is a screened hybrid. A shift is a core electron's binding energy, as XPS sees it, less its element's mean in the perfect cell. An initial-state shift has no hole, and is that of the depth of r²SCAN's 1s level, for the metals too. A shift with the hole comes from the cost in total energy of taking an electron from one atom's O 1s, In 3d, Ga 2p or Zn 2p shell and out of the cell, while the valence electrons relax, without spin, and the atoms and the other core electrons are held. That cost less the 1s level's depth is set against its mean over eight O, or two atoms of that metal, drawn at random from the perfect cell, and the difference is added to the initial-state shift. A defect's cell is aligned with the perfect one on the levels of the half of the atoms that lie furthest from the defect. The atoms described are any hydroxyl's O, the nearest metal to any H on metal and, where electrons are trapped, the nearby metal or pair of metals whose spheres gain most s electrons in r²SCAN. Beside an H, those must also match the metals that hold the electrons in our DFT code. If that leaves no O or no metal, the most changed one is added, which is that within 4 Å whose 1s level the defect moves most, up or down. In, Ga and Zn count as bonded to O within 2.65, 2.35 and 2.5 Å, and to H within 2.45, 2.2 and 2.25, and H to O within 1.3. An initial-state shift can have the wrong sign beside a defect: in our first 450 or so defects, r²SCAN's hole added 0.4 to 1.0 eV at a hydroxyl, and took 0.3 to 1.0 eV from a metal with trapped electrons, 0.2 ± 0.1 from a hydride's metal and 0.1 ± 0.2 from an O beside a vacancy. Beside a charged defect that was alone, with no free carriers, the shifts would be roughly 0.2 eV higher for each positive charge and lower for each negative one, which can be 100% of them, and that isn't added. The few drawn atoms leave the zero of the shifts with a hole unsure by about 0.04 eV, or 8% of a shift of 0.5 eV. In five defects' cells, a cutoff of 600 eV or four k-points moved r²SCAN's shifts by at most 0.01 eV, or 2% of their mean size. Between gases, such shifts were within about 5% of those of PySCF with all electrons, though each metal had only two or three gases. No larger cell was tried, and no second code has repeated a film. Against hydroxyls' measured O 1s shifts in eight crystalline hydroxides and oxyhydroxides, r²SCAN's were 14% (0.16 eV) off on average, mostly too small, which passes our bar of 25%. LAK's and HSE06's were 12% off. In amorphous InGaZnO₄, ZnGa₂O₄ and ZnAl₂O₄, seven separations of O 1s from a metal's line, less the same in that metal's own oxide, were 92% (0.23 eV) off in r²SCAN, which misses that bar, though the sources themselves scatter by 0.1 to 0.3 eV. The shifts of metal–metal bonds in GaSe and InSe had the right sign and were 33% too small, but are too few for a test. No shift at a vacancy or a hydride was checked. Sites with no such form, which can be most of them, give no value. Two sites that lead to one form count once, and a quantity is over those that have it in all its methods. The methods share their atoms, so they can agree on a difference that is only the sample's scatter."], "members": [{"member": "In:Ga:Zn = 5:1:3, cooled at 10 K/ps", "note": "Over 13 values, with a standard error of about 0.08. In 4, the form leaves a lasting rearrangement of the film. In 1, the form relaxes to another structure in HSE06. In 4, the form lies over another that a wider search found at its site.", "r²SCAN": 0.34, "LAK": 0.34, "HSE06": 0.39}, {"member": "In:Ga:Zn = 5:1:6, cooled at 10 K/ps", "note": "Over 14 values, with a standard error of about 0.06. In 5, the form leaves a lasting rearrangement of the film. In 1, the form relaxes to another structure in HSE06. In 1, the form lies over another that a wider search found at its site.", "r²SCAN": 0.32, "LAK": 0.32, "HSE06": 0.39}], "agreement": {"margin": 0.12, "all methods": {"on_each_member's_sign": {"agree": 2, "disagree": 0}, "on_each_pair's_order": {"agree": 0, "disagree": 0, "too_close_to_tell": 1}}, "LAK against r²SCAN": {"on_each_member's_sign": {"agree": 2, "disagree": 0}, "on_each_pair's_order": {"agree": 0, "disagree": 0, "too_close_to_tell": 1}, "mean_difference": 0.0, "mean_absolute_difference_as_percent_of_the_mean_size": 0.0, "mean_absolute_difference_in_changes_between_members_as_percent_of_their_mean_size": null}, "HSE06 against r²SCAN": {"on_each_member's_sign": {"agree": 2, "disagree": 0}, "on_each_pair's_order": {"agree": 0, "disagree": 0, "too_close_to_tell": 1}, "mean_difference": 0.06, "mean_absolute_difference_as_percent_of_the_mean_size": 18.2, "mean_absolute_difference_in_changes_between_members_as_percent_of_their_mean_size": null}}}, {"quantity": "the mean over a film of the O 1s shift of the most changed O within 4 Å at charge +2, with the hole, in eV", "methods_and_checks": ["Plane-wave PAW DFT in VASP 6.6.1, with the potentials In_d, Ga_d_GW, Zn, O and H, at 450 eV, in a periodic amorphous cell of about 72 metal atoms, made self-consistent at the one k-point (¼, ¼, ¼). Each run begins with a rough one in PBEsol, which in a charged cell gives a BRMIX warning, as it starts from neutral atoms. Every run is a single point at a structure that r²SCAN relaxed in our DFT code, in a cell that a learned potential had quenched. A defect's structure is a minimum from a search about one site. It needn't be the lowest there, nor its charge the stable one. The cell has one defect for about 100 O, and a uniform background cancels any charge. Its O are matched to the perfect film's by the least movement, which also names any vacant site, and a distance from the defect is from the nearest of that site and its H. r²SCAN and LAK are meta-GGAs, and HSE06 is a screened hybrid. A shift is a core electron's binding energy, as XPS sees it, less its element's mean in the perfect cell. An initial-state shift has no hole, and is that of the depth of r²SCAN's 1s level, for the metals too. A shift with the hole comes from the cost in total energy of taking an electron from one atom's O 1s, In 3d, Ga 2p or Zn 2p shell and out of the cell, while the valence electrons relax, without spin, and the atoms and the other core electrons are held. That cost less the 1s level's depth is set against its mean over eight O, or two atoms of that metal, drawn at random from the perfect cell, and the difference is added to the initial-state shift. A defect's cell is aligned with the perfect one on the levels of the half of the atoms that lie furthest from the defect. The atoms described are any hydroxyl's O, the nearest metal to any H on metal and, where electrons are trapped, the nearby metal or pair of metals whose spheres gain most s electrons in r²SCAN. Beside an H, those must also match the metals that hold the electrons in our DFT code. If that leaves no O or no metal, the most changed one is added, which is that within 4 Å whose 1s level the defect moves most, up or down. In, Ga and Zn count as bonded to O within 2.65, 2.35 and 2.5 Å, and to H within 2.45, 2.2 and 2.25, and H to O within 1.3. An initial-state shift can have the wrong sign beside a defect: in our first 450 or so defects, r²SCAN's hole added 0.4 to 1.0 eV at a hydroxyl, and took 0.3 to 1.0 eV from a metal with trapped electrons, 0.2 ± 0.1 from a hydride's metal and 0.1 ± 0.2 from an O beside a vacancy. Beside a charged defect that was alone, with no free carriers, the shifts would be roughly 0.2 eV higher for each positive charge and lower for each negative one, which can be 100% of them, and that isn't added. The few drawn atoms leave the zero of the shifts with a hole unsure by about 0.04 eV, or 8% of a shift of 0.5 eV. In five defects' cells, a cutoff of 600 eV or four k-points moved r²SCAN's shifts by at most 0.01 eV, or 2% of their mean size. Between gases, such shifts were within about 5% of those of PySCF with all electrons, though each metal had only two or three gases. No larger cell was tried, and no second code has repeated a film. Against hydroxyls' measured O 1s shifts in eight crystalline hydroxides and oxyhydroxides, r²SCAN's were 14% (0.16 eV) off on average, mostly too small, which passes our bar of 25%. LAK's and HSE06's were 12% off. In amorphous InGaZnO₄, ZnGa₂O₄ and ZnAl₂O₄, seven separations of O 1s from a metal's line, less the same in that metal's own oxide, were 92% (0.23 eV) off in r²SCAN, which misses that bar, though the sources themselves scatter by 0.1 to 0.3 eV. The shifts of metal–metal bonds in GaSe and InSe had the right sign and were 33% too small, but are too few for a test. No shift at a vacancy or a hydride was checked. Sites with no such form, which can be most of them, give no value. Two sites that lead to one form count once, and a quantity is over those that have it in all its methods. The methods share their atoms, so they can agree on a difference that is only the sample's scatter."], "members": [{"member": "In:Ga:Zn = 5:1:3, cooled at 10 K/ps", "note": "Over 27 values, with a standard error of about 0.08. In 13, the form leaves a lasting rearrangement of the film. In 1, the form relaxes to another structure in HSE06. In 7, the form lies over another that a wider search found at its site.", "r²SCAN": 0.2, "LAK": 0.21, "HSE06": 0.22}, {"member": "In:Ga:Zn = 5:1:6, cooled at 10 K/ps", "note": "Over 28 values, with a standard error of about 0.09. In 9, the form leaves a lasting rearrangement of the film. In 1, the form relaxes to another structure in HSE06. In 2, the form lies over another that a wider search found at its site.", "r²SCAN": 0.41, "LAK": 0.43}]}, {"quantity": "the mean over a film of the O 1s shift of the most changed O within 4 Å at charge 0, with the hole, in eV", "methods_and_checks": ["Plane-wave PAW DFT in VASP 6.6.1, with the potentials In_d, Ga_d_GW, Zn, O and H, at 450 eV, in a periodic amorphous cell of about 72 metal atoms, made self-consistent at the one k-point (¼, ¼, ¼). Each run begins with a rough one in PBEsol, which in a charged cell gives a BRMIX warning, as it starts from neutral atoms. Every run is a single point at a structure that r²SCAN relaxed in our DFT code, in a cell that a learned potential had quenched. A defect's structure is a minimum from a search about one site. It needn't be the lowest there, nor its charge the stable one. The cell has one defect for about 100 O, and a uniform background cancels any charge. Its O are matched to the perfect film's by the least movement, which also names any vacant site, and a distance from the defect is from the nearest of that site and its H. r²SCAN and LAK are meta-GGAs, and HSE06 is a screened hybrid. A shift is a core electron's binding energy, as XPS sees it, less its element's mean in the perfect cell. An initial-state shift has no hole, and is that of the depth of r²SCAN's 1s level, for the metals too. A shift with the hole comes from the cost in total energy of taking an electron from one atom's O 1s, In 3d, Ga 2p or Zn 2p shell and out of the cell, while the valence electrons relax, without spin, and the atoms and the other core electrons are held. That cost less the 1s level's depth is set against its mean over eight O, or two atoms of that metal, drawn at random from the perfect cell, and the difference is added to the initial-state shift. A defect's cell is aligned with the perfect one on the levels of the half of the atoms that lie furthest from the defect. The atoms described are any hydroxyl's O, the nearest metal to any H on metal and, where electrons are trapped, the nearby metal or pair of metals whose spheres gain most s electrons in r²SCAN. Beside an H, those must also match the metals that hold the electrons in our DFT code. If that leaves no O or no metal, the most changed one is added, which is that within 4 Å whose 1s level the defect moves most, up or down. In, Ga and Zn count as bonded to O within 2.65, 2.35 and 2.5 Å, and to H within 2.45, 2.2 and 2.25, and H to O within 1.3. An initial-state shift can have the wrong sign beside a defect: in our first 450 or so defects, r²SCAN's hole added 0.4 to 1.0 eV at a hydroxyl, and took 0.3 to 1.0 eV from a metal with trapped electrons, 0.2 ± 0.1 from a hydride's metal and 0.1 ± 0.2 from an O beside a vacancy. Beside a charged defect that was alone, with no free carriers, the shifts would be roughly 0.2 eV higher for each positive charge and lower for each negative one, which can be 100% of them, and that isn't added. The few drawn atoms leave the zero of the shifts with a hole unsure by about 0.04 eV, or 8% of a shift of 0.5 eV. In five defects' cells, a cutoff of 600 eV or four k-points moved r²SCAN's shifts by at most 0.01 eV, or 2% of their mean size. Between gases, such shifts were within about 5% of those of PySCF with all electrons, though each metal had only two or three gases. No larger cell was tried, and no second code has repeated a film. Against hydroxyls' measured O 1s shifts in eight crystalline hydroxides and oxyhydroxides, r²SCAN's were 14% (0.16 eV) off on average, mostly too small, which passes our bar of 25%. LAK's and HSE06's were 12% off. In amorphous InGaZnO₄, ZnGa₂O₄ and ZnAl₂O₄, seven separations of O 1s from a metal's line, less the same in that metal's own oxide, were 92% (0.23 eV) off in r²SCAN, which misses that bar, though the sources themselves scatter by 0.1 to 0.3 eV. The shifts of metal–metal bonds in GaSe and InSe had the right sign and were 33% too small, but are too few for a test. No shift at a vacancy or a hydride was checked. Sites with no such form, which can be most of them, give no value. Two sites that lead to one form count once, and a quantity is over those that have it in all its methods. The methods share their atoms, so they can agree on a difference that is only the sample's scatter."], "members": [{"member": "In:Ga:Zn = 5:1:3, cooled at 10 K/ps", "note": "Over 21 values, with a standard error of about 0.08. In 5, the form is shallow in r²SCAN, and may ionise in a larger cell. In 3, the form relaxes to another structure in HSE06.", "r²SCAN": -0.15, "LAK": -0.16, "HSE06": -0.17}, {"member": "In:Ga:Zn = 5:1:6, cooled at 10 K/ps", "note": "Over 26 values, with a standard error of about 0.09. In 4, the form is shallow in r²SCAN, and may ionise in a larger cell. In 4, the form leaves a lasting rearrangement of the film.", "r²SCAN": 0.14, "LAK": 0.12, "HSE06": 0.12}], "agreement": {"margin": 0.13, "all methods": {"on_each_member's_sign": {"agree": 1, "disagree": 0, "too_close_to_tell": 1}, "on_each_pair's_order": {"agree": 1, "disagree": 0}}, "LAK against r²SCAN": {"on_each_member's_sign": {"agree": 1, "disagree": 0, "too_close_to_tell": 1}, "on_each_pair's_order": {"agree": 1, "disagree": 0}, "mean_difference": -0.015, "mean_absolute_difference_as_percent_of_the_mean_size": 10.3, "mean_absolute_difference_in_changes_between_members_as_percent_of_their_mean_size": 3.4}, "HSE06 against r²SCAN": {"on_each_member's_sign": {"agree": 1, "disagree": 0, "too_close_to_tell": 1}, "on_each_pair's_order": {"agree": 1, "disagree": 0}, "mean_difference": -0.02, "mean_absolute_difference_as_percent_of_the_mean_size": 13.8, "mean_absolute_difference_in_changes_between_members_as_percent_of_their_mean_size": 0.0}}}, {"quantity": "the mean over a film of the Zn 2p shift of a metal with a share of the trapped electrons at charge 0, with the hole, in eV", "methods_and_checks": ["Plane-wave PAW DFT in VASP 6.6.1, with the potentials In_d, Ga_d_GW, Zn, O and H, at 450 eV, in a periodic amorphous cell of about 72 metal atoms, made self-consistent at the one k-point (¼, ¼, ¼). Each run begins with a rough one in PBEsol, which in a charged cell gives a BRMIX warning, as it starts from neutral atoms. Every run is a single point at a structure that r²SCAN relaxed in our DFT code, in a cell that a learned potential had quenched. A defect's structure is a minimum from a search about one site. It needn't be the lowest there, nor its charge the stable one. The cell has one defect for about 100 O, and a uniform background cancels any charge. Its O are matched to the perfect film's by the least movement, which also names any vacant site, and a distance from the defect is from the nearest of that site and its H. r²SCAN and LAK are meta-GGAs, and HSE06 is a screened hybrid. A shift is a core electron's binding energy, as XPS sees it, less its element's mean in the perfect cell. An initial-state shift has no hole, and is that of the depth of r²SCAN's 1s level, for the metals too. A shift with the hole comes from the cost in total energy of taking an electron from one atom's O 1s, In 3d, Ga 2p or Zn 2p shell and out of the cell, while the valence electrons relax, without spin, and the atoms and the other core electrons are held. That cost less the 1s level's depth is set against its mean over eight O, or two atoms of that metal, drawn at random from the perfect cell, and the difference is added to the initial-state shift. A defect's cell is aligned with the perfect one on the levels of the half of the atoms that lie furthest from the defect. The atoms described are any hydroxyl's O, the nearest metal to any H on metal and, where electrons are trapped, the nearby metal or pair of metals whose spheres gain most s electrons in r²SCAN. Beside an H, those must also match the metals that hold the electrons in our DFT code. If that leaves no O or no metal, the most changed one is added, which is that within 4 Å whose 1s level the defect moves most, up or down. In, Ga and Zn count as bonded to O within 2.65, 2.35 and 2.5 Å, and to H within 2.45, 2.2 and 2.25, and H to O within 1.3. An initial-state shift can have the wrong sign beside a defect: in our first 450 or so defects, r²SCAN's hole added 0.4 to 1.0 eV at a hydroxyl, and took 0.3 to 1.0 eV from a metal with trapped electrons, 0.2 ± 0.1 from a hydride's metal and 0.1 ± 0.2 from an O beside a vacancy. Beside a charged defect that was alone, with no free carriers, the shifts would be roughly 0.2 eV higher for each positive charge and lower for each negative one, which can be 100% of them, and that isn't added. The few drawn atoms leave the zero of the shifts with a hole unsure by about 0.04 eV, or 8% of a shift of 0.5 eV. In five defects' cells, a cutoff of 600 eV or four k-points moved r²SCAN's shifts by at most 0.01 eV, or 2% of their mean size. Between gases, such shifts were within about 5% of those of PySCF with all electrons, though each metal had only two or three gases. No larger cell was tried, and no second code has repeated a film. Against hydroxyls' measured O 1s shifts in eight crystalline hydroxides and oxyhydroxides, r²SCAN's were 14% (0.16 eV) off on average, mostly too small, which passes our bar of 25%. LAK's and HSE06's were 12% off. In amorphous InGaZnO₄, ZnGa₂O₄ and ZnAl₂O₄, seven separations of O 1s from a metal's line, less the same in that metal's own oxide, were 92% (0.23 eV) off in r²SCAN, which misses that bar, though the sources themselves scatter by 0.1 to 0.3 eV. The shifts of metal–metal bonds in GaSe and InSe had the right sign and were 33% too small, but are too few for a test. No shift at a vacancy or a hydride was checked. Sites with no such form, which can be most of them, give no value. Two sites that lead to one form count once, and a quantity is over those that have it in all its methods. The methods share their atoms, so they can agree on a difference that is only the sample's scatter."], "members": [{"member": "In:Ga:Zn = 5:1:3, cooled at 10 K/ps", "note": "Over 7 values, with a standard error of about 0.09. In 2, the form is shallow in r²SCAN, and may ionise in a larger cell. In 1, the form relaxes to another structure in HSE06.", "r²SCAN": 0.09, "LAK": 0.05, "HSE06": 0.03}, {"member": "In:Ga:Zn = 5:1:6, cooled at 10 K/ps", "note": "Over 9 values, with a standard error of about 0.10. In 1, the form is shallow in r²SCAN, and may ionise in a larger cell. In 1, the form leaves a lasting rearrangement of the film.", "r²SCAN": 0.08, "LAK": 0.04, "HSE06": 0.04}], "agreement": {"margin": 0.14, "all methods": {"on_each_member's_sign": {"agree": 0, "disagree": 0, "too_close_to_tell": 2}, "on_each_pair's_order": {"agree": 0, "disagree": 0, "too_close_to_tell": 1}}, "LAK against r²SCAN": {"on_each_member's_sign": {"agree": 0, "disagree": 0, "too_close_to_tell": 2}, "on_each_pair's_order": {"agree": 0, "disagree": 0, "too_close_to_tell": 1}, "mean_difference": -0.04, "mean_absolute_difference_as_percent_of_the_mean_size": null, "mean_absolute_difference_in_changes_between_members_as_percent_of_their_mean_size": null}, "HSE06 against r²SCAN": {"on_each_member's_sign": {"agree": 0, "disagree": 0, "too_close_to_tell": 2}, "on_each_pair's_order": {"agree": 0, "disagree": 0, "too_close_to_tell": 1}, "mean_difference": -0.05, "mean_absolute_difference_as_percent_of_the_mean_size": null, "mean_absolute_difference_in_changes_between_members_as_percent_of_their_mean_size": null}}}, {"quantity": "the mean over a film of the Zn 2p shift of the most changed metal within 4 Å at charge +2, with the hole, in eV", "methods_and_checks": ["Plane-wave PAW DFT in VASP 6.6.1, with the potentials In_d, Ga_d_GW, Zn, O and H, at 450 eV, in a periodic amorphous cell of about 72 metal atoms, made self-consistent at the one k-point (¼, ¼, ¼). Each run begins with a rough one in PBEsol, which in a charged cell gives a BRMIX warning, as it starts from neutral atoms. Every run is a single point at a structure that r²SCAN relaxed in our DFT code, in a cell that a learned potential had quenched. A defect's structure is a minimum from a search about one site. It needn't be the lowest there, nor its charge the stable one. The cell has one defect for about 100 O, and a uniform background cancels any charge. Its O are matched to the perfect film's by the least movement, which also names any vacant site, and a distance from the defect is from the nearest of that site and its H. r²SCAN and LAK are meta-GGAs, and HSE06 is a screened hybrid. A shift is a core electron's binding energy, as XPS sees it, less its element's mean in the perfect cell. An initial-state shift has no hole, and is that of the depth of r²SCAN's 1s level, for the metals too. A shift with the hole comes from the cost in total energy of taking an electron from one atom's O 1s, In 3d, Ga 2p or Zn 2p shell and out of the cell, while the valence electrons relax, without spin, and the atoms and the other core electrons are held. That cost less the 1s level's depth is set against its mean over eight O, or two atoms of that metal, drawn at random from the perfect cell, and the difference is added to the initial-state shift. A defect's cell is aligned with the perfect one on the levels of the half of the atoms that lie furthest from the defect. The atoms described are any hydroxyl's O, the nearest metal to any H on metal and, where electrons are trapped, the nearby metal or pair of metals whose spheres gain most s electrons in r²SCAN. Beside an H, those must also match the metals that hold the electrons in our DFT code. If that leaves no O or no metal, the most changed one is added, which is that within 4 Å whose 1s level the defect moves most, up or down. In, Ga and Zn count as bonded to O within 2.65, 2.35 and 2.5 Å, and to H within 2.45, 2.2 and 2.25, and H to O within 1.3. An initial-state shift can have the wrong sign beside a defect: in our first 450 or so defects, r²SCAN's hole added 0.4 to 1.0 eV at a hydroxyl, and took 0.3 to 1.0 eV from a metal with trapped electrons, 0.2 ± 0.1 from a hydride's metal and 0.1 ± 0.2 from an O beside a vacancy. Beside a charged defect that was alone, with no free carriers, the shifts would be roughly 0.2 eV higher for each positive charge and lower for each negative one, which can be 100% of them, and that isn't added. The few drawn atoms leave the zero of the shifts with a hole unsure by about 0.04 eV, or 8% of a shift of 0.5 eV. In five defects' cells, a cutoff of 600 eV or four k-points moved r²SCAN's shifts by at most 0.01 eV, or 2% of their mean size. Between gases, such shifts were within about 5% of those of PySCF with all electrons, though each metal had only two or three gases. No larger cell was tried, and no second code has repeated a film. Against hydroxyls' measured O 1s shifts in eight crystalline hydroxides and oxyhydroxides, r²SCAN's were 14% (0.16 eV) off on average, mostly too small, which passes our bar of 25%. LAK's and HSE06's were 12% off. In amorphous InGaZnO₄, ZnGa₂O₄ and ZnAl₂O₄, seven separations of O 1s from a metal's line, less the same in that metal's own oxide, were 92% (0.23 eV) off in r²SCAN, which misses that bar, though the sources themselves scatter by 0.1 to 0.3 eV. The shifts of metal–metal bonds in GaSe and InSe had the right sign and were 33% too small, but are too few for a test. No shift at a vacancy or a hydride was checked. Sites with no such form, which can be most of them, give no value. Two sites that lead to one form count once, and a quantity is over those that have it in all its methods. The methods share their atoms, so they can agree on a difference that is only the sample's scatter."], "members": [{"member": "In:Ga:Zn = 5:1:3, cooled at 10 K/ps", "note": "Over 13 values, with a standard error of about 0.15. In 9, the form leaves a lasting rearrangement of the film. In 3, the form lies over another that a wider search found at its site."}, {"member": "In:Ga:Zn = 5:1:6, cooled at 10 K/ps", "note": "Over 14 values, with a standard error of about 0.10. In 4, the form leaves a lasting rearrangement of the film. In 1, the form lies over another that a wider search found at its site.", "r²SCAN": 0.53, "LAK": 0.53, "HSE06": 0.57}]}, {"quantity": "the mean over a film of the change from the perfect film in the mean initial-state shift of the O within 4 Å of the defect at charge +2, in eV", "methods_and_checks": ["Plane-wave PAW DFT in VASP 6.6.1, with the potentials In_d, Ga_d_GW, Zn, O and H, at 450 eV, in a periodic amorphous cell of about 72 metal atoms, made self-consistent at the one k-point (¼, ¼, ¼). Each run begins with a rough one in PBEsol, which in a charged cell gives a BRMIX warning, as it starts from neutral atoms. Every run is a single point at a structure that r²SCAN relaxed in our DFT code, in a cell that a learned potential had quenched. A defect's structure is a minimum from a search about one site. It needn't be the lowest there, nor its charge the stable one. The cell has one defect for about 100 O, and a uniform background cancels any charge. Its O are matched to the perfect film's by the least movement, which also names any vacant site, and a distance from the defect is from the nearest of that site and its H. r²SCAN and LAK are meta-GGAs, and HSE06 is a screened hybrid. A shift is a core electron's binding energy, as XPS sees it, less its element's mean in the perfect cell. An initial-state shift has no hole, and is that of the depth of r²SCAN's 1s level, for the metals too. A shift with the hole comes from the cost in total energy of taking an electron from one atom's O 1s, In 3d, Ga 2p or Zn 2p shell and out of the cell, while the valence electrons relax, without spin, and the atoms and the other core electrons are held. That cost less the 1s level's depth is set against its mean over eight O, or two atoms of that metal, drawn at random from the perfect cell, and the difference is added to the initial-state shift. A defect's cell is aligned with the perfect one on the levels of the half of the atoms that lie furthest from the defect. The atoms described are any hydroxyl's O, the nearest metal to any H on metal and, where electrons are trapped, the nearby metal or pair of metals whose spheres gain most s electrons in r²SCAN. Beside an H, those must also match the metals that hold the electrons in our DFT code. If that leaves no O or no metal, the most changed one is added, which is that within 4 Å whose 1s level the defect moves most, up or down. In, Ga and Zn count as bonded to O within 2.65, 2.35 and 2.5 Å, and to H within 2.45, 2.2 and 2.25, and H to O within 1.3. An initial-state shift can have the wrong sign beside a defect: in our first 450 or so defects, r²SCAN's hole added 0.4 to 1.0 eV at a hydroxyl, and took 0.3 to 1.0 eV from a metal with trapped electrons, 0.2 ± 0.1 from a hydride's metal and 0.1 ± 0.2 from an O beside a vacancy. Beside a charged defect that was alone, with no free carriers, the shifts would be roughly 0.2 eV higher for each positive charge and lower for each negative one, which can be 100% of them, and that isn't added. The few drawn atoms leave the zero of the shifts with a hole unsure by about 0.04 eV, or 8% of a shift of 0.5 eV. In five defects' cells, a cutoff of 600 eV or four k-points moved r²SCAN's shifts by at most 0.01 eV, or 2% of their mean size. Between gases, such shifts were within about 5% of those of PySCF with all electrons, though each metal had only two or three gases. No larger cell was tried, and no second code has repeated a film. Against hydroxyls' measured O 1s shifts in eight crystalline hydroxides and oxyhydroxides, r²SCAN's were 14% (0.16 eV) off on average, mostly too small, which passes our bar of 25%. LAK's and HSE06's were 12% off. In amorphous InGaZnO₄, ZnGa₂O₄ and ZnAl₂O₄, seven separations of O 1s from a metal's line, less the same in that metal's own oxide, were 92% (0.23 eV) off in r²SCAN, which misses that bar, though the sources themselves scatter by 0.1 to 0.3 eV. The shifts of metal–metal bonds in GaSe and InSe had the right sign and were 33% too small, but are too few for a test. No shift at a vacancy or a hydride was checked. Sites with no such form, which can be most of them, give no value. Two sites that lead to one form count once, and a quantity is over those that have it in all its methods. The methods share their atoms, so they can agree on a difference that is only the sample's scatter."], "members": [{"member": "In:Ga:Zn = 5:1:3, cooled at 10 K/ps", "note": "Over 27 values, with a standard error of about 0.03. In 13, the form leaves a lasting rearrangement of the film. In 1, the form relaxes to another structure in HSE06. In 7, the form lies over another that a wider search found at its site.", "r²SCAN": 0.14}, {"member": "In:Ga:Zn = 5:1:6, cooled at 10 K/ps", "note": "Over 28 values, with a standard error of about 0.03. In 9, the form leaves a lasting rearrangement of the film. In 1, the form relaxes to another structure in HSE06. In 2, the form lies over another that a wider search found at its site.", "r²SCAN": 0.17}]}, {"quantity": "the mean over a film of the change from the perfect film in the mean initial-state shift of the O within 4 Å of the defect at charge 0, in eV", "methods_and_checks": ["Plane-wave PAW DFT in VASP 6.6.1, with the potentials In_d, Ga_d_GW, Zn, O and H, at 450 eV, in a periodic amorphous cell of about 72 metal atoms, made self-consistent at the one k-point (¼, ¼, ¼). Each run begins with a rough one in PBEsol, which in a charged cell gives a BRMIX warning, as it starts from neutral atoms. Every run is a single point at a structure that r²SCAN relaxed in our DFT code, in a cell that a learned potential had quenched. A defect's structure is a minimum from a search about one site. It needn't be the lowest there, nor its charge the stable one. The cell has one defect for about 100 O, and a uniform background cancels any charge. Its O are matched to the perfect film's by the least movement, which also names any vacant site, and a distance from the defect is from the nearest of that site and its H. r²SCAN and LAK are meta-GGAs, and HSE06 is a screened hybrid. A shift is a core electron's binding energy, as XPS sees it, less its element's mean in the perfect cell. An initial-state shift has no hole, and is that of the depth of r²SCAN's 1s level, for the metals too. A shift with the hole comes from the cost in total energy of taking an electron from one atom's O 1s, In 3d, Ga 2p or Zn 2p shell and out of the cell, while the valence electrons relax, without spin, and the atoms and the other core electrons are held. That cost less the 1s level's depth is set against its mean over eight O, or two atoms of that metal, drawn at random from the perfect cell, and the difference is added to the initial-state shift. A defect's cell is aligned with the perfect one on the levels of the half of the atoms that lie furthest from the defect. The atoms described are any hydroxyl's O, the nearest metal to any H on metal and, where electrons are trapped, the nearby metal or pair of metals whose spheres gain most s electrons in r²SCAN. Beside an H, those must also match the metals that hold the electrons in our DFT code. If that leaves no O or no metal, the most changed one is added, which is that within 4 Å whose 1s level the defect moves most, up or down. In, Ga and Zn count as bonded to O within 2.65, 2.35 and 2.5 Å, and to H within 2.45, 2.2 and 2.25, and H to O within 1.3. An initial-state shift can have the wrong sign beside a defect: in our first 450 or so defects, r²SCAN's hole added 0.4 to 1.0 eV at a hydroxyl, and took 0.3 to 1.0 eV from a metal with trapped electrons, 0.2 ± 0.1 from a hydride's metal and 0.1 ± 0.2 from an O beside a vacancy. Beside a charged defect that was alone, with no free carriers, the shifts would be roughly 0.2 eV higher for each positive charge and lower for each negative one, which can be 100% of them, and that isn't added. The few drawn atoms leave the zero of the shifts with a hole unsure by about 0.04 eV, or 8% of a shift of 0.5 eV. In five defects' cells, a cutoff of 600 eV or four k-points moved r²SCAN's shifts by at most 0.01 eV, or 2% of their mean size. Between gases, such shifts were within about 5% of those of PySCF with all electrons, though each metal had only two or three gases. No larger cell was tried, and no second code has repeated a film. Against hydroxyls' measured O 1s shifts in eight crystalline hydroxides and oxyhydroxides, r²SCAN's were 14% (0.16 eV) off on average, mostly too small, which passes our bar of 25%. LAK's and HSE06's were 12% off. In amorphous InGaZnO₄, ZnGa₂O₄ and ZnAl₂O₄, seven separations of O 1s from a metal's line, less the same in that metal's own oxide, were 92% (0.23 eV) off in r²SCAN, which misses that bar, though the sources themselves scatter by 0.1 to 0.3 eV. The shifts of metal–metal bonds in GaSe and InSe had the right sign and were 33% too small, but are too few for a test. No shift at a vacancy or a hydride was checked. Sites with no such form, which can be most of them, give no value. Two sites that lead to one form count once, and a quantity is over those that have it in all its methods. The methods share their atoms, so they can agree on a difference that is only the sample's scatter."], "members": [{"member": "In:Ga:Zn = 5:1:3, cooled at 10 K/ps", "note": "Over 21 values, with a standard error of about 0.02. In 5, the form is shallow in r²SCAN, and may ionise in a larger cell. In 3, the form relaxes to another structure in HSE06.", "r²SCAN": 0.01}, {"member": "In:Ga:Zn = 5:1:6, cooled at 10 K/ps", "note": "Over 26 values, with a standard error of about 0.02. In 4, the form is shallow in r²SCAN, and may ionise in a larger cell. In 4, the form leaves a lasting rearrangement of the film.", "r²SCAN": 0.01}]}, {"quantity": "the mean over a film of the change from the perfect film in the number of the cell's O with an initial-state shift of over +0.8 eV at charge +2", "methods_and_checks": ["Plane-wave PAW DFT in VASP 6.6.1, with the potentials In_d, Ga_d_GW, Zn, O and H, at 450 eV, in a periodic amorphous cell of about 72 metal atoms, made self-consistent at the one k-point (¼, ¼, ¼). Each run begins with a rough one in PBEsol, which in a charged cell gives a BRMIX warning, as it starts from neutral atoms. Every run is a single point at a structure that r²SCAN relaxed in our DFT code, in a cell that a learned potential had quenched. A defect's structure is a minimum from a search about one site. It needn't be the lowest there, nor its charge the stable one. The cell has one defect for about 100 O, and a uniform background cancels any charge. Its O are matched to the perfect film's by the least movement, which also names any vacant site, and a distance from the defect is from the nearest of that site and its H. r²SCAN and LAK are meta-GGAs, and HSE06 is a screened hybrid. A shift is a core electron's binding energy, as XPS sees it, less its element's mean in the perfect cell. An initial-state shift has no hole, and is that of the depth of r²SCAN's 1s level, for the metals too. A shift with the hole comes from the cost in total energy of taking an electron from one atom's O 1s, In 3d, Ga 2p or Zn 2p shell and out of the cell, while the valence electrons relax, without spin, and the atoms and the other core electrons are held. That cost less the 1s level's depth is set against its mean over eight O, or two atoms of that metal, drawn at random from the perfect cell, and the difference is added to the initial-state shift. A defect's cell is aligned with the perfect one on the levels of the half of the atoms that lie furthest from the defect. The atoms described are any hydroxyl's O, the nearest metal to any H on metal and, where electrons are trapped, the nearby metal or pair of metals whose spheres gain most s electrons in r²SCAN. Beside an H, those must also match the metals that hold the electrons in our DFT code. If that leaves no O or no metal, the most changed one is added, which is that within 4 Å whose 1s level the defect moves most, up or down. In, Ga and Zn count as bonded to O within 2.65, 2.35 and 2.5 Å, and to H within 2.45, 2.2 and 2.25, and H to O within 1.3. An initial-state shift can have the wrong sign beside a defect: in our first 450 or so defects, r²SCAN's hole added 0.4 to 1.0 eV at a hydroxyl, and took 0.3 to 1.0 eV from a metal with trapped electrons, 0.2 ± 0.1 from a hydride's metal and 0.1 ± 0.2 from an O beside a vacancy. Beside a charged defect that was alone, with no free carriers, the shifts would be roughly 0.2 eV higher for each positive charge and lower for each negative one, which can be 100% of them, and that isn't added. The few drawn atoms leave the zero of the shifts with a hole unsure by about 0.04 eV, or 8% of a shift of 0.5 eV. In five defects' cells, a cutoff of 600 eV or four k-points moved r²SCAN's shifts by at most 0.01 eV, or 2% of their mean size. Between gases, such shifts were within about 5% of those of PySCF with all electrons, though each metal had only two or three gases. No larger cell was tried, and no second code has repeated a film. Against hydroxyls' measured O 1s shifts in eight crystalline hydroxides and oxyhydroxides, r²SCAN's were 14% (0.16 eV) off on average, mostly too small, which passes our bar of 25%. LAK's and HSE06's were 12% off. In amorphous InGaZnO₄, ZnGa₂O₄ and ZnAl₂O₄, seven separations of O 1s from a metal's line, less the same in that metal's own oxide, were 92% (0.23 eV) off in r²SCAN, which misses that bar, though the sources themselves scatter by 0.1 to 0.3 eV. The shifts of metal–metal bonds in GaSe and InSe had the right sign and were 33% too small, but are too few for a test. No shift at a vacancy or a hydride was checked. Sites with no such form, which can be most of them, give no value. Two sites that lead to one form count once, and a quantity is over those that have it in all its methods. The methods share their atoms, so they can agree on a difference that is only the sample's scatter."], "members": [{"member": "In:Ga:Zn = 5:1:3, cooled at 10 K/ps", "note": "Over 27 values, with a standard error of about 0.16. In 13, the form leaves a lasting rearrangement of the film. In 1, the form relaxes to another structure in HSE06. In 7, the form lies over another that a wider search found at its site.", "r²SCAN": 0.04}, {"member": "In:Ga:Zn = 5:1:6, cooled at 10 K/ps", "note": "Over 28 values, with a standard error of about 0.19. In 9, the form leaves a lasting rearrangement of the film. In 1, the form relaxes to another structure in HSE06. In 2, the form lies over another that a wider search found at its site.", "r²SCAN": 0.5}]}, {"quantity": "the mean over a film of the change from the perfect film in the number of the cell's O with an initial-state shift of over +0.8 eV at charge 0", "methods_and_checks": ["Plane-wave PAW DFT in VASP 6.6.1, with the potentials In_d, Ga_d_GW, Zn, O and H, at 450 eV, in a periodic amorphous cell of about 72 metal atoms, made self-consistent at the one k-point (¼, ¼, ¼). Each run begins with a rough one in PBEsol, which in a charged cell gives a BRMIX warning, as it starts from neutral atoms. Every run is a single point at a structure that r²SCAN relaxed in our DFT code, in a cell that a learned potential had quenched. A defect's structure is a minimum from a search about one site. It needn't be the lowest there, nor its charge the stable one. The cell has one defect for about 100 O, and a uniform background cancels any charge. Its O are matched to the perfect film's by the least movement, which also names any vacant site, and a distance from the defect is from the nearest of that site and its H. r²SCAN and LAK are meta-GGAs, and HSE06 is a screened hybrid. A shift is a core electron's binding energy, as XPS sees it, less its element's mean in the perfect cell. An initial-state shift has no hole, and is that of the depth of r²SCAN's 1s level, for the metals too. A shift with the hole comes from the cost in total energy of taking an electron from one atom's O 1s, In 3d, Ga 2p or Zn 2p shell and out of the cell, while the valence electrons relax, without spin, and the atoms and the other core electrons are held. That cost less the 1s level's depth is set against its mean over eight O, or two atoms of that metal, drawn at random from the perfect cell, and the difference is added to the initial-state shift. A defect's cell is aligned with the perfect one on the levels of the half of the atoms that lie furthest from the defect. The atoms described are any hydroxyl's O, the nearest metal to any H on metal and, where electrons are trapped, the nearby metal or pair of metals whose spheres gain most s electrons in r²SCAN. Beside an H, those must also match the metals that hold the electrons in our DFT code. If that leaves no O or no metal, the most changed one is added, which is that within 4 Å whose 1s level the defect moves most, up or down. In, Ga and Zn count as bonded to O within 2.65, 2.35 and 2.5 Å, and to H within 2.45, 2.2 and 2.25, and H to O within 1.3. An initial-state shift can have the wrong sign beside a defect: in our first 450 or so defects, r²SCAN's hole added 0.4 to 1.0 eV at a hydroxyl, and took 0.3 to 1.0 eV from a metal with trapped electrons, 0.2 ± 0.1 from a hydride's metal and 0.1 ± 0.2 from an O beside a vacancy. Beside a charged defect that was alone, with no free carriers, the shifts would be roughly 0.2 eV higher for each positive charge and lower for each negative one, which can be 100% of them, and that isn't added. The few drawn atoms leave the zero of the shifts with a hole unsure by about 0.04 eV, or 8% of a shift of 0.5 eV. In five defects' cells, a cutoff of 600 eV or four k-points moved r²SCAN's shifts by at most 0.01 eV, or 2% of their mean size. Between gases, such shifts were within about 5% of those of PySCF with all electrons, though each metal had only two or three gases. No larger cell was tried, and no second code has repeated a film. Against hydroxyls' measured O 1s shifts in eight crystalline hydroxides and oxyhydroxides, r²SCAN's were 14% (0.16 eV) off on average, mostly too small, which passes our bar of 25%. LAK's and HSE06's were 12% off. In amorphous InGaZnO₄, ZnGa₂O₄ and ZnAl₂O₄, seven separations of O 1s from a metal's line, less the same in that metal's own oxide, were 92% (0.23 eV) off in r²SCAN, which misses that bar, though the sources themselves scatter by 0.1 to 0.3 eV. The shifts of metal–metal bonds in GaSe and InSe had the right sign and were 33% too small, but are too few for a test. No shift at a vacancy or a hydride was checked. Sites with no such form, which can be most of them, give no value. Two sites that lead to one form count once, and a quantity is over those that have it in all its methods. The methods share their atoms, so they can agree on a difference that is only the sample's scatter."], "members": [{"member": "In:Ga:Zn = 5:1:3, cooled at 10 K/ps", "note": "Over 21 values, with a standard error of about 0.22. In 5, the form is shallow in r²SCAN, and may ionise in a larger cell. In 3, the form relaxes to another structure in HSE06.", "r²SCAN": -0.14}, {"member": "In:Ga:Zn = 5:1:6, cooled at 10 K/ps", "note": "Over 26 values, with a standard error of about 0.09. In 4, the form is shallow in r²SCAN, and may ionise in a larger cell. In 4, the form leaves a lasting rearrangement of the film.", "r²SCAN": 0.08}]}]}